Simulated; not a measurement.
{"formula": "Ti3AuC", "space_group": "P2_1/m", "property": "Mössbauer parameters", "of": {"nucleus": "197Au"}, "method": {"name": "r²SCAN", "program": "dft", "known_error": "Those of linear gold(I) were 11 to 38% too small, and those of square-planar gold(III) up to 1.9 mm/s off, most of all where the measured one is near zero."}, "notes": ["Spin–orbit coupling is left out, which can move the gradients at and beside Au. In our tests it moved some heavy elements' by next to nothing, and Bi's in Bi₂Se₃ by over half.", "The line was fitted to shifts from −1.47 to +2.45 mm/s, so one outside that range may be further off."], "structure": {"cell": {"a": 6.039, "b": 3.101, "c": 8.396, "beta": 110.95}, "sites": [["Ti", "2e", 0.0522, 0.25, 0.3754], ["Ti", "2e", 0.3046, 0.25, 0.9074], ["Ti", "2e", 0.5593, 0.25, 0.3354], ["Au", "2e", 0.8126, 0.25, 0.8634], ["C", "2e", 0.1955, 0.25, 0.6404]], "relaxed_in": "r²SCAN", "starting_structure": "a calculated one from the Alexandria database"}, "values": {"sites": {"Au": {"isomer_shift_mm_per_s": null, "quadrupole_splitting_mm_per_s": -1.89, "Vzz_1e21_V_per_m2": -17.1, "asymmetry": 0.49, "Vzz_axis": "at 69° to its shortest bond (to Ti)"}}}, "ground_state": {"method": "r²SCAN", "program": "dft", "energy_above_hull_meV_per_atom": 75, "magnetic_order": "none"}, "notes_on_the_results": {"notes": ["The parameters are for atoms at rest. Velocities are for the γ ray of 77.3 keV. The splitting has the sign of eQVzz, for the ground level's tabulated quadrupole moment Q of +547 mb (Stone, IAEA, INDC(NDS)-0833, 2021).", "At Au the isomer shift comes out as +5.34 mm/s.", "By Löwdin's projections in the DFT code, Au's d orbitals hold 9.56 electrons, and dxy + dx²−y² − (dxz + dyz)/2 − dz² is +0.04, with z along the axis of Vzz. These counts move charge from anions to cations, so they compare only between sites with like neighbours, and to about 0.03 electron. A positive imbalance makes Vzz more positive, but uneven p orbitals, which aren't counted, often outweigh it.", "The isomer shift is against a source in Pt, from the density at the nucleus by a straight line that is fitted to the measured shifts of 12 sites. It misses those by nearly a fifth of their range, so the shift isn't given as a value.", "The remaining notes are on the crystal's structure and ground state.", "The crystal lies 75 meV per atom above another structure of this formula, one from Alexandria in space group Pm-3m."]}, "run_times": {"this_property": ["r²SCAN single point with electric field gradients (10 atoms, 2,688 k-points): 95 s on 16 vCPUs (Intel Xeon).", "r²SCAN single point with electric field gradients on a coarser k-mesh as a check (10 atoms, 1,260 k-points): 2.6 min on 4 vCPUs (Intel Xeon).", "r²SCAN single point (10 atoms, 630 k-points): 25 s on 16 vCPUs (Intel Xeon).", "Together these used 43 vCPU-minutes."]}}